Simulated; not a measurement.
{"film": "amorphous In–Ga–Zn oxide (In:Ga:Zn = 2:1:1)", "defect": "one added H", "method": "Plane-wave PAW DFT in VASP 6.6.1, with the potentials In_d, Ga_d_GW, Zn, O and H, at 450 eV, in a periodic amorphous cell of about 72 metal atoms, made self-consistent at the one k-point (¼, ¼, ¼). Each run begins with a rough one in PBEsol, which in a charged cell gives a BRMIX warning, as it starts from neutral atoms. Every run is a single point at a structure that r²SCAN relaxed in our DFT code, in a cell that a learned potential had quenched. A defect's structure is a minimum from a search about one site. It needn't be the lowest there, nor its charge the stable one. The cell has one defect for about 100 O, and a uniform background cancels any charge. Its O are matched to the perfect film's by the least movement, which also names any vacant site, and a distance from the defect is from the nearest of that site and its H. r²SCAN and LAK are meta-GGAs, and HSE06 is a screened hybrid. A shift is a core electron's binding energy, as XPS sees it, less its element's mean in the perfect cell. An initial-state shift has no hole, and is that of the depth of r²SCAN's 1s level, for the metals too. A shift with the hole comes from the cost in total energy of taking an electron from one atom's O 1s, In 3d, Ga 2p or Zn 2p shell and out of the cell, while the valence electrons relax, without spin, and the atoms and the other core electrons are held. That cost less the 1s level's depth is set against its mean over eight O, or two atoms of that metal, drawn at random from the perfect cell, and the difference is added to the initial-state shift. A defect's cell is aligned with the perfect one on the levels of the half of the atoms that lie furthest from the defect. The atoms described are any hydroxyl's O, the nearest metal to any H on metal and, where electrons are trapped, the nearby metal or pair of metals whose spheres gain most s electrons in r²SCAN. Beside an H, those must also match the metals that hold the electrons in our DFT code. If that leaves no O or no metal, the most changed one is added, which is that within 4 Å whose 1s level the defect moves most, up or down. In, Ga and Zn count as bonded to O within 2.65, 2.35 and 2.5 Å, and to H within 2.45, 2.2 and 2.25, and H to O within 1.3.", "film's_making": "The film is modelled by 8 cubic, periodic and stoichiometric cells of 171 atoms, with no surface and no hydrogen of their own. A learned potential cooled each from a melt, at 10 K/ps from 1,900 to 700 K, at no pressure. r²SCAN relaxed the cells to zero pressure, though a cube keeps a shear stress of about 1 GPa, and aged them: it put a vacancy (neutral, and +2) or a proton at each O, or a hydride beside each metal atom, relaxed, undid that and relaxed again, and kept any form that was over 0.04 eV lower with no O–O or metal–metal bond. A wider search can still find lower ones. A sputtered or ALD film isn't made so, and its structure may differ.", "known_errors": "An initial-state shift can have the wrong sign beside a defect: in our first 450 or so defects, r²SCAN's hole added 0.4 to 1.0 eV at a hydroxyl, and took 0.3 to 1.0 eV from a metal with trapped electrons, 0.2 ± 0.1 from a hydride's metal and 0.1 ± 0.2 from an O beside a vacancy. Beside a charged defect that was alone, with no free carriers, the shifts would be roughly 0.2 eV higher for each positive charge and lower for each negative one, which can be 100% of them, and that isn't added. The few drawn atoms leave the zero of the shifts with a hole unsure by about 0.04 eV, or 8% of a shift of 0.5 eV. In five defects' cells, a cutoff of 600 eV or four k-points moved r²SCAN's shifts by at most 0.01 eV, or 2% of their mean size. Between gases, such shifts were within about 5% of those of PySCF with all electrons, though each metal had only two or three gases. No larger cell was tried, and no second code has repeated a film.", "lab_check": "Against hydroxyls' measured O 1s shifts in eight crystalline hydroxides and oxyhydroxides, r²SCAN's were 14% (0.16 eV) off on average, mostly too small, which passes our bar of 25%. LAK's and HSE06's were 12% off. In amorphous InGaZnO₄, ZnGa₂O₄ and ZnAl₂O₄, seven separations of O 1s from a metal's line, less the same in that metal's own oxide, were 92% (0.23 eV) off in r²SCAN, which misses that bar, though the sources themselves scatter by 0.1 to 0.3 eV. The shifts of metal–metal bonds in GaSe and InSe had the right sign and were 33% too small, but are too few for a test. No shift at a vacancy or a hydride was checked.", "series": "XPS shifts: added H atoms in amorphous In–Ga–Zn oxide (In:Ga:Zn = 2:1:1)", "cell": {"name": "cell 5, site 146", "atoms_with_no_defect": "In36 Ga18 Zn18 O99", "side_Å": 13.19, "film's_density_g/cm³": 6.1}, "charge": "+1", "hydrogen_is": "a hydroxyl", "atoms_within_4_Å_of_the_defect_or_described_below,_by_their_numbers_in_this_cell,_xyz_in_Å": "H 171: 0.00 0.00 0.00; O 75: -0.59 0.54 0.54; O 141: -0.90 -2.20 0.30; Ga 51: -1.03 2.29 -0.04; O 113: 1.85 1.81 -0.13; In 29: -1.86 -0.87 1.69; In 11: 1.40 1.72 1.95; O 146: 1.96 -0.17 2.61; In 19: -2.23 -1.97 -1.42; O 109: -0.22 3.07 1.40; O 134: -2.83 -0.06 -2.09; Zn 65: 3.30 0.85 -0.92; O 117: -2.83 2.23 0.05; O 168: -3.46 -1.24 0.31; O 135: -0.73 -1.17 3.44; O 160: -0.46 3.45 -1.37; Ga 37: -0.12 -3.71 1.03; Ga 42: 1.09 -1.53 3.41", "atoms": [{"line": "O 1s of atom 75", "is": "a hydroxyl's O", "neighbours_(and_how_many_O_each_metal_has)": "Ga at 1.89 Å (4 O), In at 2.22 Å (6 O); H at 0.966 Å", "from_the_defect_Å": 0.97, "in_the_perfect_film": "Ga at 1.83 Å (4 O), In at 2.10 Å (6 O), In at 2.21 Å (6 O)", "moved_from_there_Å": 0.35, "initial-state_shift_in_r²SCAN_eV": 1.44, "of_which_the_change_from_the_perfect_film_eV": 1.67, "shift_with_the_hole_eV": {"r²SCAN": 2.35, "LAK": 2.44, "HSE06": 2.37}}, {"line": "Ga 2p of atom 51", "is": "the most changed metal within 4 Å", "neighbours": "O at 1.80, 1.83, 1.86 and 1.89 Å; nearest metal Ga at 3.13 Å", "from_the_defect_Å": 2.51, "in_the_perfect_film": "O at 1.80, 1.83, 1.85 and 1.90 Å; nearest metal In at 3.04 Å", "moved_from_there_Å": 0.09, "initial-state_shift_in_r²SCAN_eV": 0.42, "of_which_the_change_from_the_perfect_film_eV": 0.41, "shift_with_the_hole_eV": {"r²SCAN": 0.51, "LAK": 0.5, "HSE06": 0.56}}], "other_atoms_within_4_Å": {"columns": "the atom (and its neighbours), its distance from the defect in Å, its initial-state shift in r²SCAN, and the change in that from the perfect film, in eV", "rows": ["O 141 (In2Ga) 2.40 -0.10 0.19", "O 113 (In2Zn, was In2GaZn) 2.59 -0.25 -0.02", "In 29 (6 O) 2.66 0.01 0.22", "In 11 (5 O, was 6 O) 2.95 -0.23 0.28", "O 146 (InGaZn) 3.26 -0.22 0.26", "In 19 (5 O) 3.30 0.17 0.01", "O 109 (InGa2) 3.38 0.14 0.27", "O 134 (In2Ga) 3.52 0.03 0.04", "Zn 65 (4 O) 3.53 -0.01 0.05", "O 117 (InGa2) 3.60 0.20 0.07", "O 168 (In3Ga) 3.69 0.26 0.06", "O 135 (In2GaZn) 3.71 0.31 0.11", "O 160 (InGaZn2) 3.74 0.75 0.15", "Ga 37 (4 O) 3.85 0.02 0.05", "Ga 42 (4 O) 3.90 -0.18 0.12"]}, "initial-state_shifts_in_r²SCAN_of_the_cell's_98_O_other_than_a_hydroxyl's": {"mean_change_from_the_perfect_film_of_the_9_within_4_Å_eV": 0.12, "greatest_eV": {"here": 0.86, "at_the_same_sites_in_the_perfect_film": 0.77}, "number_over_+0.8_eV": {"here": 2, "at_the_same_sites_in_the_perfect_film": 0}}, "rough_addition_to_the_shifts_beside_the_defect_if_it_were_alone,_with_no_background_or_free_carriers,_as_a_point_charge_in_the_film's_calculated_static_permittivity_eV": 0.18, "mean_seconds_for_one_hole_on_16_vCPUs,_with_the_last_two_starting_from_r²SCAN's_orbitals": {"the start in PBEsol": 266, "r²SCAN": 428, "LAK": 524, "HSE06": 3020}, "run_times": ["r²SCAN ground state, with core levels and field gradients, in VASP, 2 runs (171 to 172 atoms): 617 to 950 s each on 16 vCPUs (AMD EPYC, Intel Xeon).", "single points with a core hole in r²SCAN, then LAK, then HSE06, in VASP, 2 runs (172 atoms): 3,223 to 5,259 s each on 16 vCPUs (AMD EPYC).", "LAK ground state, with core levels and field gradients, in VASP (172 atoms): 890 s on 16 vCPUs (Intel Xeon).", "HSE06 ground state, with core levels and field gradients, in VASP (172 atoms): 4,422 s on 16 vCPUs (AMD EPYC)."]}